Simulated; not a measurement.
{"formula": "BaMgSiS4", "space_group": "P2_1/m", "property": "relaxed structure and formation energy", "method": {"name": "r²SCAN", "program": "dft", "known_error": "On compounds other than oxides and halides in our tests, it missed measured formation enthalpies by 0.06 eV per atom and volumes by 1.6% on average. Its competing phases and elements may have used any of our builds. Put on one zero, their energies agreed within 0.13 meV per atom in nine of ten, but about one magnetic run in fifty ended in another state."}, "notes": ["A learned potential took the relaxation's first steps, and DFT finished it. No distortion of lower symmetry was looked for, except any that an order of spins or orbitals brings, so the crystal may be unstable against one.", "The hull is built from a list of measured and predicted phases of these elements, in the same method. Most of those were relaxed by a learned potential and then loosely by DFT, which in a few left the potential's cell as it was.", "A label such as S1 counts that element's sites, in the structure's order.", "The formation energy is relative to bcc Ba, hcp Mg, diamond Si and orthorhombic S₈.", "Our list of phases has no other structure of this formula, so none was compared.", "The gap in r²SCAN is typically 20 to 30% too narrow, by our tests."], "values": {"formation_energy_eV_per_atom": -1.535, "energy_above_hull_meV_per_atom": 78, "cohesive_energy_eV_per_atom": 4.42, "band_gap_eV": 2.98, "gap_is_direct": false, "least_direct_gap_eV": 3.08, "density_g_per_cm3": 3.17, "volume_Å3_per_atom": 23.83, "magnetic_order": "none", "dimensions_of_bonding": 3, "is_polar": false, "nearest_neighbours_Å": {"Si–S": 2.09, "Mg–S": 2.45, "Ba–S": 3.21}, "neighbours": {"Ba": "9 S at 3.21 to 3.46 Å", "Mg": "5 S (1 at 2.45 and 4 at 2.63 Å) [distorted MgS₅ square pyramid]", "Si": "4 S (1 at 2.09, 1 at 2.10 and 2 at 2.16 Å) [SiS₄ tetrahedron, angles 98 to 118°]", "S1": "1 Si at 2.09 Å, 1 Mg at 2.45 Å and 1 Ba at 3.21 Å", "S2": "1 Si at 2.10 Å and 4 Ba (1 at 3.21, 1 at 3.45 and 2 at 3.46 Å)", "S3": "1 Si at 2.16 Å, 2 Mg at 2.63 Å and 2 Ba at 3.31 and 3.34 Å"}, "shortest_distances_of_other_pairs_Å": {"Mg–Si": 3.07, "Ba–Si": 3.65, "Ba–Mg": 3.93, "Mg–Mg": 3.94}, "lowest_mixture_of_other_formulas": [{"formula": "Mg2SiS4", "space_group": "Pnma", "share_of_atoms": 0.5, "formation_energy_eV_per_atom": -1.327, "structure_is_from": "the Materials Project"}, {"formula": "Ba2SiS4", "space_group": "P2_1/m", "share_of_atoms": 0.5, "formation_energy_eV_per_atom": -1.898, "structure_is_by_analogy": true}], "energy_above_that_mixture_meV_per_atom": 78}, "structure": {"cell": {"a": 6.072, "b": 6.831, "c": 8.38, "beta": 106.27}, "sites": [["Ba", "2e", 0.2471, 0.25, 0.067], ["Mg", "2e", 0.1663, 0.25, 0.5163], ["Si", "2e", 0.7777, 0.25, 0.684], ["S", "2e", 0.5357, 0.25, 0.4515], ["S", "2e", 0.6594, 0.25, 0.8971], ["S", "4f", 0.0191, 0.0123, 0.7105]], "relaxed_in": "r²SCAN", "before_relaxation": {"source": "a calculated one from the Alexandria database", "space_group": "P2_1/m", "cell": {"a": 6.122, "b": 6.88, "c": 8.421, "beta": 106.01}, "sites": [["Ba", "2e", 0.2448, 0.25, 0.0652], ["Mg", "2e", 0.1654, 0.25, 0.5155], ["Si", "2e", 0.7763, 0.25, 0.6841], ["S", "2e", 0.5343, 0.25, 0.4528], ["S", "2e", 0.6635, 0.25, 0.9002], ["S", "4f", 0.0179, 0.0132, 0.7099]]}}, "notes_on_the_results": {"notes": ["Through its 9 S, Ba shares faces with 2 Ba, 1 Mg and 1 Si, edges with 2 Ba, 1 Mg and 2 Si, and corners with 4 Ba, 4 Mg and 2 Si. Through its 5 S, Mg shares a face with 1 Ba, edges with 1 Ba, 2 Mg and 1 Si, and corners with 4 Ba and 3 Si. Through its 4 S, Si shares a face with 1 Ba, edges with 2 Ba and 1 Mg, and corners with 2 Ba and 3 Mg.", "No moments survive from a start with parallel spins.", "The band gap is indirect, from Γ to the zone-boundary point k = (0.5, 0, −0.5). The least direct gap lies at a point near k = (0.17, 0, 0.33). Here k is in the reciprocal axes of the conventional cell."]}, "run_times": {"relaxation_and_ground_state": ["The learned potential PET-MAD, first guess at the structure, which DFT may not use (14 atoms): 15 s on 4 vCPUs (AMD EPYC).", "r²SCAN single point, 2 runs (14 atoms): 12 s (30 k-points, spin-polarised) and 13 s (120 k-points) on 4 vCPUs (AMD EPYC).", "r²SCAN relaxation (14 atoms, 30 k-points, 5 steps): 7 s on 16 vCPUs (AMD EPYC).", "r²SCAN single point with band energies (14 atoms, 30 k-points, bands at 87 k-points): 11 s on 16 vCPUs (AMD EPYC).", "r²SCAN single point with band energies, 2 runs (14 atoms, 30 k-points): 13 s (bands at 11 k-points) and 17 s (bands at 22 k-points) on 4 vCPUs (AMD EPYC).", "Together these used 9.5 vCPU-minutes."]}}